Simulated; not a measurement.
{"formula": "Cs3AgCu2Cl8", "space_group": "C2/m", "property": "altermagnetism and spin splitting", "method": {"name": "r²SCAN+U+rVV10 (U = 3 eV on Cu)", "program": "dft", "known_error": "Its classing of a given order agreed with a second analysis for all 137 antiferromagnets in our tests, so it is as sure as the calculated order and structure."}, "notes": ["These values belong to the calculated collinear order, which may well not be the real one, and another order would have others.", "The remaining notes are on the crystal's structure and ground state.", "In our tests on five chlorides and bromides, the gap in r²SCAN with a U was up to 1.5 eV too narrow.", "r²SCAN+U+rVV10 can choose the wrong magnetic order, or give one to a crystal that really has none.", "Where Cu is beyond divalent, the gap and the moments can be false: r²SCAN with a U gave both to LaCuO₃, whose films are paramagnetic metals (Wang et al., arXiv:2504.07369, 2025).", "With a U, an order of the d orbitals can distort a crystal far more than it really does."], "values": {"is_altermagnet": false, "largest_spin_moment_within_a_sphere_μB": 0.51}, "structure": {"cell": {"a": 12.308, "b": 7.167, "c": 9.374, "beta": 95.69}, "sites": [["Cs", "2a", 0, 0, 0], ["Cs", "4i", 0.3476, 0, 0.637], ["Ag", "2c", 0, 0, 0.5], ["Cu", "4i", 0.3179, 0, 0.2151], ["Cl", "4i", 0.168, 0, 0.3294], ["Cl", "4i", 0.3504, 0, 0.9921], ["Cl", "8j", 0.0947, 0.2386, 0.6848]], "relaxed_in": "r²SCAN+U+rVV10 (U = 3 eV on Cu)", "starting_structure": "a calculated one from the Alexandria database"}, "ground_state": {"method": "r²SCAN+U+rVV10", "program": "dft", "energy_above_hull_meV_per_atom": 42, "magnetic_order": "antiferromagnetic"}, "notes_on_the_results": {"notes": ["In the calculated order, spins are opposed in all of the Cu–Cu pairs at 5.53 Å and in all at 6.32 Å. The real crystal's pattern can be another.", "It isn't an altermagnet, since an inversion takes one spin's atoms to the other's, which makes the two spins' bands the same at every k-point. None of the orders that were searched is one.", "The remaining notes are on the crystal's structure and ground state.", "The crystal's relaxation began in space group P-3m1 with 14 atoms in the primitive cell, and didn't keep that symmetry."]}}